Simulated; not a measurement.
{"formula": "Ti2O3", "space_group": "R-3c", "property": "the elastic constants, and the bulk, shear and Young's moduli", "method": {"name": "small strains, starting from the crystal as relaxed in BEEF-vdW", "program": "VASP 6.6.1", "run_in": "BEEF-vdW", "as_run": ["VASP strained the relaxed crystal, in BEEF-vdW."], "in_general": "The cell is strained slightly along each independent direction, its atoms are relaxed, and the elastic constants are read from the stresses, in the ground state's own method and magnetic order. The moduli are Hill's means for a dense polycrystal at 0 K. They say how a perfect crystal gives at first, and nothing of when it yields or breaks. Our DFT code, VASP or ABINIT gives the forces and stresses, and our own scripts fit the constants to them. Outside our DFT code they also relax the atoms, and they correct VASP's stress for its cutoff."}, "notes": ["VASP strained the relaxed crystal, in BEEF-vdW."], "structure": {"cell": {"a": 5.128, "c": 13.977}, "sites": [["Ti", "12c", 0, 0, 0.1549], ["O", "18e", 0.3133, 0, 0.25]], "relaxed_in": "BEEF-vdW", "starting_structure": "a measured one from the Crystallography Open Database"}, "values": {"bulk_modulus_in_GPa": 206, "shear_modulus_in_GPa": 87, "Young's_modulus_in_GPa": 229}, "notes_on_the_results": {"notes": ["Elastic constants in GPa (atoms relaxed under strains of about 2%, x along a and y in the plane of a and b): C₁₁ = 323, C₁₂ = 146, C₁₃ = 155, C₃₃ = 292, C₄₄ = 93.7, C₁₄ = −4.8.", "A polycrystal, by Hill's mean: bulk modulus 206 GPa, shear modulus 86.9 GPa, Young's modulus 229 GPa, Poisson's ratio 0.31."]}, "run_times": {"this_calculation": ["The learned potential PET-OMat, finite-difference Hessian to precondition DFT's relaxation, 4 runs (10 atoms): 9 to 10 s each on 4 vCPUs (AMD EPYC), summing to 38 s.", "VASP, BEEF-vdW relaxation in a fixed cell for the elastic constants, 4 runs (10 atoms, 11×11×11 k-mesh): from 17 min to 29 min (both of those: 5 steps) on 16 vCPUs, summing to 95 min.", "Together these used 25 vCPU-hours."]}}